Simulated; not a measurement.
{"formula": "GdPdIn2", "space_group": "Cmcm", "property": "electric field gradients and quadrupole couplings", "method": {"name": "r²SCAN", "program": "our DFT code", "known_error": "In our tests on 74 crystals, none a known magnet or with a U, 83 quadrupole couplings lay typically 10% from the measured ones, but small ones can be far off, and in four salts with nearly degenerate d orbitals Fe's Mössbauer splittings were mostly 1.6 to 3 times too large."}, "notes": ["The gradients are for atoms at rest. Vzz is the tensor's principal value of largest size. A coupling is the size of eQVzz/h, for the isotope's tabulated quadrupole moment Q (Stone, IAEA, INDC(NDS)-0833, 2021).", "Spin–orbit coupling is left out, which can move the gradients at and beside Gd and In. In our tests it moved some heavy elements' by next to nothing, and Bi's in Bi₂Se₃ by over half.", "The gradient at Pd is what is left of large parts that cancel. In our repeats of gradients over 0.3 × 10²¹ V/m² that passed our other checks, our DFT code's and VASP's sizes differed by over a quarter at 3 of 36 sites of Pd and 12 of 55 of Pt.", "The gradient at Gd is less sure than the known error says: in our tests on three metals, Gd's was 0.4 to 1.6 times the measured one.", "The gradients are those of the magnetic state, whose order, uneven filling of the orbitals or slight distortion can give a site a gradient or an asymmetry that the structure's symmetry forbids. Where it makes a site's atoms differ, the largest is given. An NQR line leaves out the hyperfine field of that order, which would split it.", "The remaining notes are on the crystal's structure and ground state.", "r²SCAN can choose the wrong magnetic order in a metal."], "caution": "Some of these results are doubtful; see the notes after them.", "values": {"sites": {"Gd": {"Vzz_1e21_V_per_m2": 9.26, "asymmetry": 0.73, "isotope": "155Gd", "quadrupole_coupling_size_MHz": 284, "highest_NQR_line_MHz": 154}, "Pd": {"Vzz_1e21_V_per_m2": -3.96, "asymmetry": 0.08, "isotope": "105Pd", "quadrupole_coupling_size_MHz": 63.2, "highest_NQR_line_MHz": 18.9}, "In": {"Vzz_1e21_V_per_m2": 7.67, "asymmetry": 0.11, "Vzz_axis": "along b", "isotope": "115In", "quadrupole_coupling_size_MHz": 143, "highest_NQR_line_MHz": 23.8}}}, "structure": {"cell": {"a": 4.548, "b": 10.601, "c": 7.398}, "sites": [["Gd", "4c", 0, 0.0736, 0.25], ["Pd", "4c", 0, 0.7926, 0.25], ["In", "8f", 0, 0.3618, 0.0494]], "relaxed_in": "r²SCAN", "starting_structure": "a calculated one from the Alexandria database"}, "ground_state": {"method": "r²SCAN", "program": "our DFT code", "energy_above_hull_meV_per_atom": 0, "magnetic_order": "ferromagnetic"}, "notes_on_the_results": {"notes": ["Among the atoms of In, Vzz lies along 2 different directions.", "By Löwdin's projections, In's p orbital along the axis of Vzz holds 0.70 electrons, and the two across it 0.80 each on average. These counts move charge from anions to cations, so they compare only between sites with like neighbours, and to about 0.03 electron. In our tests an imbalance of under 0.2 electron followed the gradient poorly.", "At Gd and Pd, a coarser mesh of k-points may change the gradient by up to a quarter, or by 0.04 × 10²¹ V/m² where it is small.", "The remaining notes are on the crystal's structure and ground state.", "Learned potentials relaxed some other structures of this formula and put them higher, and DFT didn't calculate them, so one may still be lower."]}, "run_times": {"this_property": ["Our DFT code, r²SCAN single point with electric field gradients, 2 runs (8 atoms, spin-polarised): 56 s (1,120 k-points) and 80 s (2,240 k-points) on 16 vCPUs (AMD EPYC).", "Our DFT code, r²SCAN single point (8 atoms, 768 k-points, spin-polarised): 50 s on 16 vCPUs (AMD EPYC).", "Together these used 50 vCPU-minutes."]}}